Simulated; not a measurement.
{"formula": "GdScS3", "space_group": "Pnma", "property": "relaxed structure and ground state", "method": {"name": "rev-vdW-DF2", "program": "VASP 6.6.1", "in_general": "The crystal is relaxed with density functional theory in VASP, a plane-wave PAW code, using rev-vdW-DF2, a nonlocal van der Waals functional, with spin. DFT starts from a learned potential's guess (PET-MAD or PET-OMat) where that lies near the starting structure, and from the starting structure too where the guess goes far. A few collinear magnetic orders are tried wherever a moment survives, and the relaxation keeps the starting symmetry unless such an order lowers it. All this is at 0 K, for perfectly ordered crystals, without zero-point energy, spin–orbit coupling or a Hubbard U. VASP gives the energies, forces and stresses, and our own optimiser moves the atoms and the cell, with the stress corrected for the finite cutoff."}, "caution": "Some of these results are doubtful; see the notes after them.", "values": {"volume_Å3_per_atom": 21.21, "density_g_per_cm3": 4.67, "formation_energy_eV_per_atom": -2.139, "band_gap_eV": 1.11, "least_direct_gap_eV": 1.14, "magnetic_order": "antiferromagnetic", "net_spin_moment_μB_per_formula_unit": 0.0, "largest_atomic_spin_moment_μB": 6.89}, "structure": {"cell": {"a": 7.054, "b": 9.455, "c": 6.362}, "sites": [["Gd", "4c", 0.1032, 0.25, 0.4598], ["Sc", "4a", 0, 0, 0], ["S", "4c", 0.4573, 0.25, 0.6395], ["S", "8d", 0.1837, 0.5671, 0.6726]], "relaxed_in": "rev-vdW-DF2", "starting_structure": "a measured one from the Crystallography Open Database", "before_relaxation": {"space_group": "Pnma", "cell": {"a": 7.036, "b": 9.457, "c": 6.383}, "sites": [["Gd", "4c", 0.0985, 0.25, 0.4626], ["Sc", "4a", 0, 0, 0], ["S", "4c", 0.4553, 0.25, 0.6385], ["S", "8d", 0.1849, 0.5669, 0.6752]]}}, "measured": ["Measured at an unlisted temperature: a = 7.036 Å, b = 9.457 Å and c = 6.383 Å (Jin et al., Journal of Solid State Chemistry 182, 1075, 2009; COD 1528608). The relaxed volume is 0.1% smaller. In the measured cell, the relaxed fractional coordinates put every atom within 0.04 Å of its measured place."], "notes_on_the_results": {"notes": ["Relaxed GdScS₃: space group Pnma, 20 atoms in the primitive cell, 21.21 Å³ per atom, 4.67 g/cm³", "Neighbours: Gd has 8 S (6 at 2.75 to 2.93 and 2 at 3.34 Å) [1 more S at 3.95 Å]. Sc has 6 S (2 at 2.53, 2 at 2.54 and 2 at 2.57 Å) [ScS₆ octahedron]. S1 has 2 Sc at 2.54 Å and 2 Gd at 2.75 Å. S2 has 2 Sc at 2.53 and 2.57 Å and 3 Gd (1 at 2.79, 1 at 2.93 and 1 at 3.34 Å). The shortest Gd–Sc distance is 3.67 Å.", "Formation energy: −2.139 eV per atom, from hcp Gd (space group P6_3/mmc, antiferromagnetic in rev-vdW-DF2, unlike the real metal), hcp Sc (space group P6_3/mmc) and orthorhombic S₈ (space group Fddd).", "Magnetism: undecided, since the lowest states are too close to rank with confidence. One has a net moment of 3.5 μB per formula unit, and the results here are for another, which is antiferromagnetic, with no net moment. Spins are opposed in all of the Gd–Gd pairs at 4.42 Å and in none at 4.97 Å. The spins form alternating (001) layers, 3.2 Å apart. The pairs that S bridges at over 140° are Gd–S–Gd at 6.06 Å (150°), all opposed. The moments within atomic spheres, whose radii are about 0.4 of each atom's shortest bond and so grow with it, are Gd ±6.89 μB.", "This is the lowest state found from 13 collinear starts. On the structure relaxed from parallel spins, rougher runs with fewer k-points give the states these energies in meV per Gd, by the share of Gd–Gd pairs that are opposed: all at 4.42 Å, half at 4.97 Å, all at 5.11 Å and half at 6.06 Å, −1.2; half at 4.42 Å, half at 4.97 Å, half at 5.11 Å and half at 6.06 Å, −1.1; this order (all at 4.42 Å, none at 4.97 Å, all at 5.11 Å and all at 6.06 Å), −1.1; all at 4.42 Å, all at 4.97 Å, all at 5.11 Å and none at 6.06 Å, −1.0; parallel, 0. With the full k-points, and relaxed only where that promised a gain, this state lies 1.0 meV per Gd below parallel spins. This order promised next to none, so its structure is the one to which the parallel start relaxed. The order that is lowest in the list has no final run to set against this one, so the pattern of the opposed spins is in doubt. In the rougher runs, an opposed order at −1.0 meV per Gd has a gap in rev-vdW-DF2 that is 0.13 eV wider than parallel spins'. The list leaves out further states, from −1.0 up.", "Band gap (rev-vdW-DF2): 1.11 eV, indirect, from Γ to the zone-boundary point k = (0.5, 0, 0.5). The least direct gap is 1.14 eV, at Γ. Here k is in the reciprocal axes of the conventional cell."], "on_the_method": {"caveats": ["This order promised next to none, so its structure is the one to which the parallel start relaxed. The order that is lowest in the list has no final run to set against this one, so the pattern of the opposed spins is in doubt."]}}, "run_times": {"this_calculation": ["VASP, rev-vdW-DF2 single point, 21 runs (spin-polarised): from 2.1 min (20 atoms, 18 k-points, light settings) to 11 min (40 atoms, 9 k-points, light settings) on 32 vCPUs, summing to 1.9 h.", "The learned potential PET-OMat, finite-difference Hessian to precondition DFT's relaxation (20 atoms): 12 s on 4 vCPUs (AMD EPYC).", "VASP, rev-vdW-DF2 relaxation (20 atoms, 18 k-points, spin-polarised, 3 steps): 10 min on 32 vCPUs (AMD EPYC).", "VASP, rev-vdW-DF2 single point with band energies (20 atoms, 72 k-points, bands at 106 k-points, spin-polarised): 24 min on 32 vCPUs (AMD EPYC).", "Together these used 78 vCPU-hours."]}}